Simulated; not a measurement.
{"formula": "NbNi6Cu", "space_group": "P-6m2", "property": "orbital make-up of the electronic states", "method": {"name": "r²SCAN, with Löwdin's projections of the states", "program": "our DFT code", "known_error": "In our tests on 61 crystals, our DFT code and VASP agreed within 0.05 eV on a centre and 1 point on a share nine times in ten, but another choice of orbitals often changes a share by 10 to 60% of itself, and typically moves a centre by 0.1 eV, or by 0.3 for an early metal's d and 0.7 for a metal's p."}, "notes": ["Our DFT code projects the states on free atoms' orbitals, made orthogonal by Löwdin's method, and our own script averages over energy, so counts and shares are approximate.", "A shell's centre is the mean energy of the middle 80% of its filled states, over all its element's atoms, and its marks are the means around their 10% and 90% points. Its count includes its share of the bonds, so a formally empty shell has one too.", "Energies are from the Fermi level, and states are counted down to −12 eV, or −17 for Nb 4d. A shell may have gaps between its marks, so its centre is a mean and needn't be a level. Weight in a distant band can pull a mark far out, and the centre too.", "Densities of states are of both spins, and are converged to about 5%, except beside narrow peaks and in dips. Those at the Fermi level are averaged over about 0.1 eV, so beside a steep edge they take in its tail.", "The rest of the states lies in shells that aren't named, such as most elements' outer s, or in no orbital, as between the atoms. Most metals' empty p shells aren't projected on, so their neighbours' counts and shares take in part of that weight."], "values": {"filled_shells": {"Nb 4d": {"electrons_per_atom": 4.4, "centre_eV": -3.4, "lower_mark_eV": -5.2, "upper_mark_eV": -1.2}, "Ni 3d": {"electrons_per_atom": 8.9, "centre_eV": -1.89, "lower_mark_eV": -3.8, "upper_mark_eV": -0.4}, "Cu 3d": {"electrons_per_atom": 9.7, "centre_eV": -2.83, "lower_mark_eV": -4.2, "upper_mark_eV": -1.1}}, "states_at_the_fermi_level_per_eV_per_atom": 0.64, "mean_states_per_eV_per_atom_in_ranges_from_the_fermi_level": {"−1.5 to 0 eV": 1.95, "−0.3 to 0 eV": 1.54, "0 to 0.3 eV": 0.4, "0 to 1.5 eV": 0.6}, "shares_at_the_fermi_level_percent": {"Ni 3d": 81, "Nb 4d": 4, "Cu 3d": 4, "the rest": 11}, "states_at_the_fermi_level_per_eV_per_atom_of_its_element": {"Nb 4d": 0.22, "Ni 3d": 0.69, "Cu 3d": 0.19}}, "structure": {"cell": {"a": 5.084, "c": 4.066}, "sites": [["Nb", "1a", 0, 0, 0], ["Ni", "3j", 0.4998, 0.5002, 0], ["Ni", "3k", 0.8272, 0.1728, 0.5], ["Cu", "1d", "1/3", "2/3", 0.5]], "relaxed_in": "r²SCAN", "starting_structure": "a calculated one from the Alexandria database"}, "ground_state": {"method": "r²SCAN", "program": "our DFT code", "energy_above_hull_meV_per_atom": 77, "magnetic_order": "none"}, "notes_on_the_results": {"notes": ["Within 1.5 eV of the Fermi level the density of states, per eV and atom and averaged over about 0.1 eV, is highest (2.40) at the lower end of that range. Within 1.5 eV of the Fermi level it is lowest (0.39) at the upper end of that range."]}, "run_times": {"this_property": ["Our DFT code, r²SCAN single point with density of states (8 atoms, 576 k-points, 3,600-point k-mesh for the density of states): 3.4 min on 4 vCPUs (Intel Xeon)."]}}